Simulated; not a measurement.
{"formula": "NbFe4Ru", "space_group": "F-43m", "property": "Bader charges", "method": {"name": "r²SCAN, with Bader's analysis of the density", "program": "our DFT code", "known_error": "In our tests on over 100 crystals, our DFT code's and VASP's mean charges of an element differed by 0.01 e in the median, and by about 0.3 e at most, in perchlorates, where our DFT code's match a calculation with all the electrons."}, "notes": ["A Bader charge is not an oxidation state: in a salt it's usually smaller, and in an alloy it also counts how the atoms share the space.", "Our own script averages the atoms' charges, and gives any maximum of the density on a bond between two like atoms of a non-metal or metalloid to those atoms.", "Electrons between the atoms, as in an electride, count as an atom's unless the density has a maximum there.", "The remaining notes are on the crystal's structure and ground state.", "r²SCAN puts the magnetic metals Cr, Fe and Co too low in energy beside many of their compounds, so one that has been made can seem unstable, most of all where that element is among its competing phases.", "r²SCAN can give a metal moments that are too large, or that the real one lacks, and can choose the wrong order."], "caution": "The crystal's structure or ground state is in some doubt; see the notes after the results.", "structure": {"cell": {"a": 6.812}, "sites": [["Nb", "4a", 0, 0, 0], ["Fe", "16e", 0.6248, 0.6248, 0.6248], ["Ru", "4c", 0.25, 0.25, 0.25]], "relaxed_in": "r²SCAN", "starting_structure": "a calculated one from the Alexandria database"}, "values": {"mean_charges_e": {"Nb": 1.17, "Fe": -0.13, "Ru": -0.63}, "mean_basin_volumes_Å3": {"Nb": 13.8, "Fe": 11.8, "Ru": 17.8}}, "ground_state": {"method": "r²SCAN", "program": "our DFT code", "energy_above_hull_meV_per_atom": 70, "magnetic_order": "ferrimagnetic"}, "notes_on_the_results": {"notes": ["The remaining notes are on the crystal's structure and ground state.", "The ground state leaves out spin–orbit coupling, which is strong on Ru, and can change or remove the moments, and with them the order and any gap."]}, "run_times": {"this_property": ["Our DFT code, r²SCAN single point with Bader charges (6 atoms, 10×10×10 k-mesh, spin-polarised): 38 s on 4 vCPUs (AMD EPYC)."]}}